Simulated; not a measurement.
{"formula": "Ti6Ga2C", "space_group": "Fm-3m", "property": "magnetic ground state among collinear orders", "method": {"name": "r²SCAN", "program": "dft", "known_error": "On metals with no moment on V to Ni or in an f shell in our tests, it told rightly whether a magnet has a net moment or is an antiferromagnet in 4 of 7, gave moments to 7 of 18 that have no magnetic order, and made weak magnets' moments several times too large. Its competing phases and elements may have used any of our builds. Put on one zero, their energies agreed within 0.13 meV per atom in nine of ten, but about one magnetic run in fifty ended in another state."}, "notes": ["The moments are spins alone, and a site's is that within a sphere whose radius is about 0.4 of its atom's shortest bond."], "caution": "Some of these results are doubtful; see the notes after them.", "values": {"magnetic_order": "ferromagnetic", "kind_of_order_is_decided_in_this_method": true, "net_moment_μB_per_formula_unit": 2.99, "magnetisation_T": 0.26, "site_moments_μB": {"Ti": 0.27, "Ga": -0.03}, "spin_polarisation_at_fermi_level_percent": -10, "list_of_orders": [{"order": "parallel spins", "energy_meV_per_magnetic_atom": 0}, {"order": "spins opposed in none of the Ti–Ti pairs at 2.84 Å and 2/3 at 2.94 Å", "energy_meV_per_magnetic_atom": 9.6}, {"order": "spins opposed in none of the Ti–Ti pairs at 2.84 Å and half at 2.94 Å", "energy_meV_per_magnetic_atom": 12.4}, {"order": "spins opposed in half of the Ti–Ti pairs at 2.84 Å and none at 2.94 Å", "energy_meV_per_magnetic_atom": 16.7}]}, "structure": {"cell": {"a": 8.174}, "sites": [["Ti", "24e", 0.2546, 0, 0], ["Ga", "8c", 0.25, 0.25, 0.25], ["C", "4a", 0, 0, 0]], "relaxed_in": "r²SCAN", "starting_structure": "a calculated one from the Alexandria database"}, "ground_state": {"method": "r²SCAN", "program": "dft", "energy_above_hull_meV_per_atom": 65}, "notes_on_the_results": {"notes": ["By their coarse meshes of k-points, the list's energies can be several meV off.", "The polarisation is averaged over about 0.1 eV, and is negative since it favours the minority spin.", "In a separate calculation of its elastic constants at 0 K, a strain lowered the structure's energy, so it came out mechanically unstable. These values are for it undistorted.", "DFT often gives a metal weak moments that the real one lacks, so this one's may not be real.", "This is the lowest state found from ten collinear starts. The list's distances and energies, per Ti, are from rougher runs with fewer k-points, on the structure relaxed from parallel spins. With the two compared states relaxed and with the full k-points, the best other state lies 8.9 meV per Ti higher. The list leaves out the state without moments, which lies at +22."]}}